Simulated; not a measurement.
{"formula": "LaAcNb2O8", "space_group": "I-4", "property": "effective masses", "method": {"name": "r²SCAN without spin–orbit coupling or phonons, as the bare bands' conductivity masses, averaged over each edge's carriers at 300 K", "program": "The DFT code and BoltzTraP2 26.3.1"}, "notes": ["A carrier's mass is the harmonic mean over directions.", "The distance to the next band is the least at one k-point, among the states within 0.1 eV of the edge.", "Spin–orbit coupling on its heavy atoms can change the masses markedly.", "Coordinates of k are in the reciprocal axes of the conventional cell.", "The remaining notes are on the crystal's structure and ground state.", "In a wide-gap oxide of Ti, V, Nb, Ta, Mo or W, the gap in r²SCAN is typically 0 to 15% below the measured edge of absorption, by our tests."], "caution": "Some of these results are doubtful; see the notes after them.", "values": {"electron_mass_mₑ": 3.9, "electron_masses_by_direction_mₑ": {"in the ab plane": 3.1, "along c": 9.0}, "electron_density_of_states_mass_mₑ": 5.9, "effective_density_of_conduction_states_at_300_K_per_cm3": 3.6e+20, "conduction_bottom_at": "zone-boundary point k = (0, 0, 1)", "distance_to_the_next_conduction_band_eV": 0.06, "hole_mass_mₑ": 3.2, "hole_masses_by_direction_mₑ": {"in the ab plane": 2.6, "along c": 6.6}, "hole_density_of_states_mass_mₑ": 11, "effective_density_of_valence_states_at_300_K_per_cm3": 8.7e+20, "valence_top_at": "near k = (0.04, 0.6, 0)", "distance_to_the_next_valence_band_eV": 0.0}, "structure": {"cell": {"a": 5.464, "c": 11.836}, "sites": [["La", "2a", 0, 0, 0], ["Ac", "2c", 0, 0.5, 0.25], ["Nb", "2b", 0, 0, 0.5], ["Nb", "2d", 0, 0.5, 0.75], ["O", "8g", 0.1502, 0.2563, 0.836], ["O", "8g", 0.1605, 0.7587, 0.4168]], "relaxed_in": "r²SCAN", "starting_structure": "a calculated one from the Alexandria database"}, "ground_state": {"method": "r²SCAN", "program": "dft", "energy_above_hull_meV_per_atom": 5, "magnetic_order": "none"}, "notes_on_the_results": {"on_the_method": {"known_error": "We have no test on bands as narrow as its electrons' and holes', whose masses depend strongly on the functional, and whose real carriers often hop as small polarons."}}, "run_times": {"this_property": ["r²SCAN single point with band energies, 2 runs (12 atoms, 75 k-points): 18 s (bands at 1 k-point) and 25 s (bands at 49 k-points) on 4 vCPUs (Intel Xeon).", "r²SCAN single point with band energies, 4 runs (12 atoms, 75 k-points): from 19 s (bands at 276 k-points) to 36 s (bands at 320 k-points) on 16 vCPUs, summing to 2.0 min.", "BoltzTraP2, band interpolation and Boltzmann transport (12 atoms, 9 bands, 553 irreducible k-points): 8 s on 4 vCPUs (AMD EPYC).", "Together these used 35 vCPU-minutes."]}}